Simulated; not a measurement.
{"formula": "AuTeO4", "space_group": "Cmmm", "property": "electric field gradients and quadrupole couplings", "method": {"name": "r²SCAN+rVV10", "program": "dft", "known_error": "These runs use's own PAW data, which differ from the ground state's."}, "notes": ["The gradients are for atoms at rest. Vzz is the tensor's principal value of largest size. A coupling is the size of eQVzz/h, for the isotope's tabulated quadrupole moment Q (Stone, IAEA, INDC(NDS)-0833, 2021). A site's number counts its element's sites in the structure's order.", "Spin–orbit coupling is left out, which can move the gradients at and beside Au and Te. In our tests it moved some heavy elements' by next to nothing, and Bi's in Bi₂Se₃ by over half."], "caution": "Some of these results are doubtful; see the notes after them.", "values": {"sites": {"Au": {"Vzz_1e21_V_per_m2": -8.21, "asymmetry": 0.47, "Vzz_axis": "along b", "isotope": "197Au", "quadrupole_coupling_size_MHz": 109, "highest_NQR_line_MHz": 56.3}, "Te": {"Vzz_1e21_V_per_m2": 8.96, "asymmetry": 0.15}, "O1": {"Vzz_1e21_V_per_m2": -16.3, "asymmetry": 0.37, "isotope": "17O", "quadrupole_coupling_size_MHz": 10.1, "highest_NQR_line_MHz": 2.95}, "O2": {"Vzz_1e21_V_per_m2": 13.8, "asymmetry": 0.79, "isotope": "17O", "quadrupole_coupling_size_MHz": 8.52, "highest_NQR_line_MHz": 2.33}}}, "structure": {"cell": {"a": 6.581, "b": 8.153, "c": 3.148}, "sites": [["Au", "2a", 0, 0, 0], ["Te", "2c", 0.5, 0, 0.5], ["O", "4h", 0.2014, 0, 0.5], ["O", "4i", 0, 0.3441, 0]], "relaxed_in": "r²SCAN+rVV10", "starting_structure": "a guess, made by putting other elements into another crystal's structure, and relaxing or resizing it with learned potentials"}, "ground_state": {"method": "r²SCAN+rVV10", "program": "dft", "energy_above_hull_meV_per_atom": 189, "magnetic_order": "none"}, "notes_on_the_results": {"notes": ["By Löwdin's projections in the DFT code, Au's d orbitals hold 9.18 electrons, and dxy + dx²−y² − (dxz + dyz)/2 − dz² is −0.59, with z along the axis of Vzz. These counts move charge from anions to cations, so they compare only between sites with like neighbours, and to about 0.03 electron. A positive imbalance makes Vzz more positive, but uneven p orbitals, which aren't counted, often outweigh it.", "The gradient at Au is less sure than the known error says. Those of linear gold(I) were 11 to 38% too small, and those of square-planar gold(III) up to 1.9 mm/s off, most of all where the measured one is near zero.", "At Te, O1 and O2, a coarser mesh of k-points may change the gradient by up to a quarter, or by 0.04 × 10²¹ V/m² where it is small.", "The remaining notes are on the crystal's structure and ground state.", "Another structure of this formula, one built by analogy with a form of CuTeO₄, in space group P2_1/c, lies 91 meV per atom below the crystal."]}, "run_times": {"this_property": ["r²SCAN+rVV10 single point with electric field gradients (6 atoms, 4,732 k-points): 73 s on 4 vCPUs (Intel Xeon).", "r²SCAN+rVV10 single point with electric field gradients on a coarser k-mesh as a check (6 atoms, 2,200 k-points): 31 s on 4 vCPUs (Intel Xeon).", "r²SCAN+rVV10 single point (6 atoms, 960 k-points): 28 s on 4 vCPUs (Intel Xeon).", "Together these used 8.8 vCPU-minutes."]}}